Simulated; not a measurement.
{"formula": "SrGa2S4", "space_group": "Cccm", "property": "dielectric response", "method": {"name": "r²SCAN perturbation theory, at 0 K", "program": "dft", "known_error": "In our tests against measurements, in r²SCAN, electronic permittivities of main-group and closed-shell compounds were typically 4% too high (65 crystals), and static ones under 20 were 4% off (85, mostly measured at room temperature)."}, "notes": ["The indices and the reflectance, at normal incidence, hold well below the gap and above the vibrations, and the polarisability is by Clausius and Mossotti's relation. A single permittivity is a mean over directions, and the single index and the reflectance follow from the mean electronic permittivity. The principal indices are listed lowest first, and the birefringence is their spread.", "Tensors have x along a and y in the plane of a and b, and a Born tensor is that of the atom at its site's listed position, with a row for each direction of the field. An element's sites are numbered in the structure's order.", "The listed frequencies are harmonic, at Γ and transverse, with each degenerate set given once. Stability away from Γ wasn't calculated.", "The remaining notes are on the crystal's structure and ground state.", "A real form can lie above another if it is made at high pressure or temperature. DFT can also misrank two forms, as r²SCAN puts rutile above anatase, and hcp Co above bcc.", "The gap in r²SCAN is typically 20 to 30% too narrow, by our tests."], "caution": "Some of these results are doubtful; see the notes after them.", "structure": {"cell": {"a": 6.023, "b": 10.508, "c": 10.562}, "sites": [["Sr", "4a", 0, 0, 0.25], ["Ga", "8l", 0.0012, 0.2629, 0], ["S", "8k", 0.25, 0.25, 0.1636], ["S", "8l", 0.2318, 0.9133, 0]], "relaxed_in": "r²SCAN", "starting_structure": "a calculated one from the Materials Project"}, "values": {"static_permittivity": 8.8, "electronic_permittivity": 4.76, "ionic_permittivity": 4.03, "refractive_index": 2.18, "principal_refractive_indices": [2.101, 2.104, 2.335], "birefringence": 0.234, "reflectance_below_the_gap": 0.138, "electronic_polarisability_Å3_per_formula_unit": 22.2, "static_permittivity_tensor": [[10.2, 0, 0], [0, 8.4, 0], [0, 0, 7.8]], "electronic_permittivity_tensor": [[5.45, 0, 0], [0, 4.43, 0], [0, 0, 4.41]], "born_charges_e": [{"site": "Sr", "mean": 2.56, "tensor": [[1.96, 0, 0], [0, 2.83, 0], [0, 0, 2.89]]}, {"site": "Ga", "mean": 2.51, "tensor": [[3.54, -0.2, 0], [0, 2.02, 0], [0, 0, 1.98]]}, {"site": "S1", "mean": -1.89, "tensor": [[-2.26, -0.26, 0], [-0.27, -1.42, 0], [0, 0, -1.99]]}, {"site": "S2", "mean": -1.9, "tensor": [[-2.26, 0.17, 0], [0.21, -2.02, 0], [0, 0, -1.43]]}], "infrared_active_frequencies_cm-1": [63, 65, 84, 110, 115, 199, 200, 208, 282, 285, 299, 309, 340, 345, 347], "permittivity_that_each_adds": [0.04, 0.03, 0.36, 0.61, 0.44, 0.03, 0.37, 0.39, 0.95, 0.06, 0.04, 0.02, 0.3, 0.17, 0.24], "other_optical_frequencies_cm-1": [61, 79, 87, 101, 113, 116, 119, 135, 149, 158, 180, 192, 204, 218, 222, 290, 299, 299, 305, 356, 357, 378, 401, 406], "highest_polar_longitudinal_frequency_cm-1": 387}, "measured": ["Measured on SrGa2S4 (orthorhombic, Fddd): static permittivity 14."], "ground_state": {"method": "r²SCAN", "program": "dft", "energy_above_hull_meV_per_atom": 14, "magnetic_order": "none"}, "notes_on_the_results": {"notes": ["The k-mesh may be coarse for the vibrations. It wasn't refined further, since a small error in their forces would change the static permittivity by under 4%.", "Of the 4.03 that the ions add to the mean permittivity, 0.95 comes from the vibration at 282 cm⁻¹ (kinetic energy 59% S and 41% Ga), 0.61 from that at 110 cm⁻¹ (71% Sr, 19% Ga and 11% S) and 0.44 from that at 115 cm⁻¹ (67% Sr, 21% Ga and 11% S). The lowest vibration that adds 0.1 or more is at 84 cm⁻¹ (72% Sr, 16% Ga and 12% S), and adds 0.36. The polar vibrations' mean frequency, weighted by what each adds and taken over inverse squares, is 152 cm⁻¹. That leaves out those under 84 cm⁻¹, which together add only 0.06.", "The lowest optical vibration's kinetic energy is 92% Sr, and the highest one's 73% S and 27% Ga.", "The structure's symmetry forbids piezoelectricity.", "The remaining notes are on the crystal's structure and ground state.", "The crystal lies 14 meV per atom above another structure of this formula, one from the Materials Project in space group Fddd."]}, "run_times": {"this_property": ["r²SCAN DFPT Γ-point phonons, permittivity and Born charges with their ground state (14 atoms, 32 k-points, further k-points of its own for the field's response): 40 s on 16 vCPUs (AMD EPYC)."]}}